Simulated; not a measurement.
{"formula": "La2RuAgN", "space_group": "P4/mmm", "property": "vacancy", "of": {"defect": "Ag vacancy", "charge": 0}, "method": {"name": "r²SCAN supercell, relaxed in a fixed cell", "program": "dft", "known_error": "In 25 pure metals the vacancy's energy was 0.3 eV from the measured one on average and up to 1.1 eV off; no alloy or metallic compound was checked, and of magnetic compounds only two oxides, whose O vacancies were 0.3 and 0.9 eV too high."}, "notes": ["It is in a supercell of 60 atoms that repeats every 10.6 Å.", "In the compound the chemical potential of Ag is at most its element's, and wherever it is lower, the vacancy costs less by as much."], "values": {"formation_energy_with_its_atom_put_in_its_element_eV": 0.63, "the_same_with_no_atom_moved_eV": 0.66, "element_as": "fcc Ag (space group Fm-3m)", "change_of_net_moment_muB": 0.0}, "structure": {"cell": {"a": 5.293, "c": 3.844}, "sites": [["La", "2e", 0, 0.5, 0.5], ["Ru", "1a", 0, 0, 0], ["Ag", "1c", 0.5, 0.5, 0], ["N", "1b", 0, 0, 0.5]], "relaxed_in": "r²SCAN", "starting_structure": "a calculated one from the Alexandria database"}, "ground_state": {"method": "r²SCAN", "program": "dft", "energy_above_hull_meV_per_atom": 60, "magnetic_order": "none"}, "notes_on_the_results": {"notes": ["Relaxing moves the nearest atoms: 8 La by 0.04 Å inwards; 4 Ru by under 0.01 Å; 2 Ag by 0.01 Å outwards.", "A learned potential (PET-OMat) gave DFT its first guess, and found no other low minimum by pushing the atoms around this vacancy."]}, "run_times": {"this_property": ["The learned potential PET-OMat, relaxations of a supercell with a vacancy (59 atoms, 1 defect position): 86 s on 16 vCPUs (AMD EPYC).", "r²SCAN relaxation in a fixed cell, 2 runs (3×3×3 k-mesh): 21 s (59 atoms, 4 steps) and 41 s (60 atoms, 3 steps) on 16 vCPUs.", "r²SCAN single point, 4 runs (59 atoms): from 29 s (3×3×3 k-mesh) to 2.2 min (108 k-points) on 16 vCPUs, summing to 4.5 min.", "r²SCAN single point, 2 runs (5 atoms): 17 s (324 k-points) and 36 s (1,296 k-points) on 4 vCPUs (Intel Xeon).", "Together these used 1.9 vCPU-hours.", "Its runs, timed or not, include those on the perfect crystal, but not any shared ones behind its element's energy."]}}